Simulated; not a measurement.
{"step": "Al(CH3)2(Cp)* → Al(CH3)(Cp)* + CH3*", "abbreviations": {"Cp": "cyclopentadienyl, C5H5"}, "face": "Al₃Ti(110)", "about": "Part of a network of reactions for the thermal atomic layer deposition of Al3Ti on itself. The slab was cut from the crystal at rev-vdW-DF2's lattice (a = 3.833, c = 8.610 Å), and is 8.1 Å thick, with its lowest 57% of atoms held and Al outermost. In rev-vdW-DF2 it had the lowest surface energy of 23 endings of 9 low-index faces that aren't polar, each in its smallest cell, at chemical potentials midway between those of the film's equilibria with its two neighbouring solids. In rev-vdW-DF2's tests of this slab with Cl, CO and an adatom, a finer k-mesh than the energies' moved an energy of adsorption by up to 0.03 eV (1.9%), a wider cell (where the site was the same) by 0.007 eV (0.5%), and more held layers by 0.07 eV (4.5%), where the percentages are of those energies' mean size.", "method": "Plane-wave PAW DFT in our DFT code. rev-vdW-DF2 made the structures and vibrations, from starts that learned potentials proposed, and r²SCAN+rVV10, optB88-vdW and RPBE are single points on those structures. optB88-vdW is close kin to rev-vdW-DF2, so their agreement shows little, and RPBE has no dispersion, so it binds large fragments too weakly. A star marks what is adsorbed. Each fragment is alone in its cell on a clean face, where a film that grows is crowded and rough. Energies are electronic, with no zero-point energy unless they say so. The slab is Al66Ti18, with its lowest 48 atoms held, in a cell of 1.40 nm² by 25 Å, with a dipole correction. Its k-mesh is 2×2 shifted for structures and 3×3 shifted for energies, which are extrapolated from a Gaussian smearing of 0.2 eV. Each energy had a search for lower electronic states. rev-vdW-DF2's also tested for a magnet, and the other methods have spin only where it found one. Wavenumbers are with the slab held still, so by the reduced mass the stretch of a bond to one of its atoms is too low, by up to about half where that atom is much the lighter. Reactants and products are each at their lowest found, and apart, from runs that aren't among those timed here. Free molecules and solids were relaxed in rev-vdW-DF2 too, in cells and meshes of their own, and each method has one cutoff for them and the slab. Atoms count as bonded within 1.22 times the sum of their covalent radii plus 0.1 Å, and hollows of different stacking aren't told apart.", "search": "The learned potential PET-MAD began 18 scans and 40 guesses with the bonds half made, and refined the lowest, which it also tried at 24 other places. Another learned potential climbed from 32 copies of the lowest tops. DFT tried 3 of the lowest paths, and a lower one may exist. Moves between sites and conformers are taken to be faster than the step. One calculator jumped between all these structures, which is the likely cause of any warning on its trajectory's energy.", "known_errors": ["Against 15 barriers of small molecules on Ru, Rh, Ir and NiAl, derived from measurements (three are those of functionals that match molecular beams, one of them RPBE), the mean absolute error was 0.41 eV (46% of the mean size) in rev-vdW-DF2, 0.50 (55%) in r²SCAN+rVV10, 0.35 (39%) in optB88-vdW and 0.16 (18%) in RPBE. On average rev-vdW-DF2 put the 7 from the gas 0.56 eV (77%) too low, the 5 splittings on the surface 0.29 eV (31%) too low and the 3 recombinations 0.28 eV (22%) too high. In rev-vdW-DF2, 29 differences between them of over 0.2 eV (0.87 on average) were 58% off, and 86% had the right sign. So rev-vdW-DF2 missed our pass mark (0.2 eV and 25%, with differences under 50% off and 85% right in sign). RPBE met it. Trends between faces are barely tested. No measured case had a halogen, a precursor or a large ligand, or was on Mo or a silicide.", "In all 26 whole reactions that were checked against tabulated enthalpies (of metal halides, carbonyls and RuO₄), all four methods put the way from the gaseous precursor to the film too far uphill, by a mean 1.6 to 1.9 eV a molecule (47% to 57% of the mean size). Their spread doesn't show this error, and how it's shared among the steps is unknown.", "A random 162 steps were searched again on PET-MAD alone, about three times as hard and from another seed. In rev-vdW-DF2 its top was over 0.1 eV lower (about 14% of a typical barrier) in 24, and that much higher in 11. Only 10 of the lower ones were converged saddles that lead to the products, and those were at most 0.5 eV lower.", "As a test of the program alone, VASP made r²SCAN+rVV10 single points on the same structures for 1099 steps of smaller fragments without spin. Its barriers differed from our DFT code's by a mean 0.004 eV (0.6% of their mean size), and by at most 0.03."], "outcome": "In DFT a rough band between a minimum of the reactants and one of the products showed no saddle above both, so the top is the highest minimum on it.", "top_above_the_free_molecule_eV": {"rev-vdW-DF2": -1.21, "r²SCAN+rVV10": -1.33, "optB88-vdW": -1.15, "RPBE": 0.12, "range": "1.45 eV, 152% of their mean size (0.18 eV without RPBE)", "signs": "differ, but only by RPBE's"}, "rates": {"about": "By transition-state theory, at kT/h over the highest in free energy of the top and the two sides, with no tunnelling, diffusion or count of equivalent paths. Where two fragments meet, a constant is per site, and is to be multiplied by both coverages. The adsorbate's atoms vibrate harmonically on a rigid slab, with imaginary modes and those under 50 cm⁻¹ raised to that, which understates the entropy of what is loosely bound.", "°C": [200, 300, 400], "backward": {"rev-vdW-DF2_zero_point_change_to_the_top_eV": 0.01, "rev-vdW-DF2_prefactor_over_the_top_at_300_°C_per_s": "7.2e+11", "log10_rate_constant_per_s": {"rev-vdW-DF2": [10.9, 11.1, 11.3], "r²SCAN+rVV10": [11.8, 11.9, 11.9], "optB88-vdW": [10.5, 10.8, 11.0], "RPBE": [8.8, 9.4, 9.8], "range": [3.0, 2.5, 2.1], "range_without_RPBE": [1.3, 1.1, 0.9]}}}, "in_rev-vdW-DF2": {"apart": {"Al(CH3)(Cp)*": "Al to 3 Al and 1 Ti; C to 1 Al", "CH3*": "C to 1 Al"}, "along_the_path": {"before": {"eV_against_the_top_on_the_structures_mesh": 0.0, "parting_Al1–C6_Å": 2.19, "bonded": "Al to 2 Al and 1 Ti; C to 1 Al (×2)"}, "top": {"eV_against_the_top_on_the_structures_mesh": 0.0, "parting_Al1–C6_Å": 2.19, "bonded": "Al to 2 Al and 1 Ti; C to 1 Al (×2)"}, "after": {"eV_against_the_top_on_the_structures_mesh": -0.21, "parting_Al1–C6_Å": 3.31, "bonded": "Al to 3 Al and 1 Ti; C to 1 Al (×2)"}}, "at_the_top": {"bonds_to_the_slab_Å": {"Al1–Al(s)": [2.61, 2.62], "Al1–Ti(s)": [2.78], "C2–Al(s)": [2.34], "C6–Al(s)": [2.29]}, "own_bonds_Å": {"Al1–C2": 2.16, "Al1–C6": 2.19, "C10–C12": 1.4, "Al1–C14": 2.17, "C12–C14": 1.44, "C14–C16": 1.44, "C10–C18": 1.44, "C16–C18": 1.4}, "bader_charge_e": -1.11, "bader_charges_e": {"Al1": 1.25, "C2": -0.82, "C6": -0.83, "C10": -0.18, "C12": -0.1, "C14": -0.42, "C16": -0.1, "C18": -0.18}, "work_function_eV": {"clean": 4.3, "with_it": 3.81}, "d_band_centre_of_the_bonded_atoms_when_clean_eV": 1.23, "largest_move_of_a_slab_atom_Å": 0.1, "wavenumbers_cm-1": "39 62 77 104 129 137 145 153 176 183 192 245 259 290 360 375 391 510 547 573 594 619 656 743 759 768 817 827 864 875 977 996 1043 1055 1104 1176 1199 1235 1320 1366 1380 1386 1396 1400 1406 1449 2900 2907 2948 2954 2989 2995 3077 3101 3111 3120 3125", "structure_Å": "Al1 0.00 0.00 1.49; C2 -1.58 1.20 2.34; H3 -1.81 2.28 2.29; H4 -2.55 0.67 2.38; H5 -1.11 1.11 3.33; C6 1.56 1.29 2.33; H7 1.87 2.34 2.23; H8 2.47 0.70 2.49; H9 0.99 1.30 3.28; C10 0.73 -3.46 2.41; H11 1.34 -4.33 2.16; C12 1.21 -2.24 2.88; H13 2.25 -1.96 3.01; C14 0.07 -1.39 3.16; H15 0.11 -0.60 3.91; C16 -1.11 -2.19 2.93; H17 -2.13 -1.87 3.11; C18 -0.71 -3.43 2.44; H19 -1.36 -4.28 2.23; Ti(s) 0.01 -0.49 -1.24; Al(s) 1.42 1.68 0.08; Al(s) -1.41 1.67 0.06"}}, "notes": ["Al(CH3)2(Cp)* has no energy, as it relaxed to Al(CH3)(Cp)* + CH3*.", "No barrier was sought between the gas and its adsorbed state."], "run_times": ["a search for a fragment's poses with the learned potential PET-MAD (103 atoms): 1,315 s on 16 vCPUs (AMD EPYC).", "a search for a step's saddles with the learned potential PET-MAD (103 atoms): 809 s on 16 vCPUs (AMD EPYC).", "rev-vdW-DF2 search for a saddle and its ends in our DFT code, with the learned potential PET-MAD choosing the steps, 2 runs (103 atoms): 834 to 1,191 s each on 16 vCPUs (AMD EPYC, Intel Xeon).", "rev-vdW-DF2 relaxation of a slab in our DFT code (84 atoms): 22 s on 16 vCPUs (AMD EPYC).", "rev-vdW-DF2 single point on a slab in our DFT code, with a search for lower electronic states, 3 runs (84 to 103 atoms): 16 to 484 s each on 16 vCPUs (AMD EPYC, Intel Xeon).", "r²SCAN+rVV10 single point on a slab in our DFT code, with a search for lower electronic states, 2 runs (84 to 103 atoms): 87 to 92 s each on 16 vCPUs (AMD EPYC).", "optB88-vdW single point on a slab in our DFT code, with a search for lower electronic states, 2 runs (84 to 103 atoms): 23 to 93 s each on 16 vCPUs (AMD EPYC, Intel Xeon).", "RPBE single point on a slab in our DFT code, with a search for lower electronic states, 2 runs (84 to 103 atoms): 21 to 30 s each on 16 vCPUs (AMD EPYC).", "searches for saddles and their ends with a learned potential, and not DFT (103 atoms): 11 s on one shared H100.", "rev-vdW-DF2 force constants of an adsorbate by finite differences in our DFT code, 4 runs (103 atoms): 250 to 1,053 s each on 16 vCPUs (AMD EPYC, Intel Xeon)."]}